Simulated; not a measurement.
{"formula": "CeSb", "space_group": "Fm-3m", "property": "surface energy and work function", "of": {"face": "(1 1 0)", "termination": "CeSb, with CeSb at 2.28 Å beneath it as cut"}, "method": {"name": "r²SCAN+rVV10 on a slab", "program": "dft"}, "notes": ["The cut breaks 13.6 Ce–Sb (3.23 Å) bonds per nm², for the two new faces together.", "The slab is bare and stoichiometric. A learned potential (PET-OMat) chose its cut and starting positions, from which r²SCAN+rVV10 relaxed it.", "The values leave out spin–orbit coupling.", "The remaining notes are on the crystal's structure and ground state.", "r²SCAN leaves the 4f electron of trivalent Ce at the Fermi level, which can make an insulator a metal. A partly filled 4f shell has several states in r²SCAN, and a calculation can end in one that is up to 0.1 eV per atom above the lowest.", "r²SCAN+rVV10 can give a metal moments that are too large, or that the real one lacks, and can choose the wrong order."], "caution": "Some of these results are doubtful; see the notes after them.", "structure": {"cell": {"a": 6.451}, "sites": [["Ce", "4a", 0, 0, 0], ["Sb", "4b", 0.5, 0.5, 0.5]], "relaxed_in": "r²SCAN+rVV10", "starting_structure": "a calculated one from the Materials Project", "slab": {"atoms": 20, "thickness_A": 11.4, "surface_cell": {"a": 7.9, "b": 7.9, "gamma": 70.5}}}, "values": {"surface_energy_J_per_m2": null, "work_function_eV": null}, "ground_state": {"method": "r²SCAN+rVV10", "program": "dft", "energy_above_hull_meV_per_atom": 0, "magnetic_order": "antiferromagnetic", "kind_of_order_is_decided_in_this_method": false}, "notes_on_the_results": {"notes": ["Those differ slightly, which adds to the error of any difference between the runs, and can by itself fail a check.", "The slab, or the cell that it's set against, may not have kept the crystal's state of spins and orbitals. So its figures are unreliable, and none is given as a value.", "The remaining notes are on the crystal's structure and ground state.", "The magnetic order is undecided, since the lowest states are too close to rank with confidence."], "on_the_method": {"known_error": "None applies, since it gives no value."}}, "run_times": {"this_property": ["The learned potential PET-OMat, first guess at the structure, which DFT may not use (4 atoms): 6 s on 4 vCPUs (AMD EPYC).", "The learned potential PET-OMat, screening and relaxations of candidate slabs, 3 runs (at most 96 atoms): from 18 s (1 face) to 66 s (8 faces) on 16 vCPUs, summing to 1.7 min.", "r²SCAN+rVV10 relaxation in a fixed cell, with its SCF unconverged, 2 runs (16 atoms, spin-polarised, cell with vacuum): 9.7 min (32 k-points) and 19 min (40 k-points) on 16 vCPUs (Intel Xeon).", "r²SCAN+rVV10 relaxation in a fixed cell, 2 runs (16 atoms, spin-polarised, cell with vacuum): 20 min (32 k-points, 4 steps) and 28 min (40 k-points, 5 steps) on 32 vCPUs (AMD EPYC).", "r²SCAN+rVV10 relaxation in a fixed cell, 2 runs (spin-polarised, cell with vacuum, 4 steps): 7.1 min (16 atoms, 40 k-points) and 22 min (20 atoms, 25 k-points) on 16 vCPUs.", "r²SCAN+rVV10 single point, 4 runs (spin-polarised, cell with vacuum): from 14 min (16 atoms, 72 k-points) to 50 min (16 atoms, 84 k-points) on 32 vCPUs, summing to 2.2 h.", "r²SCAN+rVV10 single point, 3 runs (spin-polarised): from 41 s (4 atoms, 1,421 k-points) to 72 s (8 atoms, 756 k-points) on 16 vCPUs (Intel Xeon), summing to 2.6 min.", "r²SCAN+rVV10 single point, with its SCF unconverged, 3 runs (spin-polarised, cell with vacuum): from 14 min to 26 min (both of those: 16 atoms, 84 k-points) on 16 vCPUs, summing to 61 min.", "Together these used 130 vCPU-hours.", "These runs were for 4 cuts of its faces together."]}}